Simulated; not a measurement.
{"formula": "Ga2VMoO6", "space_group": "C2/c", "property": "magnetic ground state among collinear orders", "method": {"name": "r²SCAN+U (U = 1 eV on V and 2.7 eV on Mo)", "program": "dft", "known_error": "On oxides and halides with a U in our tests, it told rightly whether a magnet has a net moment or is an antiferromagnet in 158 of 184, missed measured ordered moments by 0.3 μB on average, and gave an order to 10 of 11 that really have none. Its competing phases and elements may have used any of our builds. Put on one zero, their energies agreed within 0.13 meV per atom in nine of ten, but about one magnetic run in fifty ended in another state."}, "notes": ["The moments are spins alone, and a site's is that within a sphere whose radius is about 0.4 of its atom's shortest bond. That holds only a third to three quarters of a 4d or 5d ion's spin.", "The gap in r²SCAN+U may be too narrow, but a U on Mo or W can also open a gap in a crystal that is really a metal."], "caution": "Some of these results are doubtful; see the notes after them.", "values": {"magnetic_order": "antiferromagnetic", "kind_of_order_is_decided_in_this_method": false, "net_moment_μB_per_formula_unit": 0.0, "site_moments_μB": {"V": [1.51, -1.51], "Mo": [1.77, -1.77]}, "list_of_orders": [{"order": "parallel spins", "energy_meV_per_magnetic_atom": 0}, {"order": "spins opposed in none of the Mo–V pairs at 3.16 Å, none at 3.21 Å and half of the Mo–Mo pairs at 5.05 Å", "energy_meV_per_magnetic_atom": 0.0}, {"order": "spins opposed in none of the Mo–V pairs at 3.16 Å, none at 3.21 Å and 3/4 of the Mo–Mo pairs at 5.05 Å", "energy_meV_per_magnetic_atom": 0.0}, {"order": "the ground state's order (spins opposed in half of the Mo–V pairs at 3.16 Å, all at 3.21 Å and 3/4 of the Mo–Mo pairs at 5.05 Å)", "energy_meV_per_magnetic_atom": 3.2}, {"order": "spins opposed in all of the Mo–V pairs at 3.16 Å, all at 3.21 Å and 3/4 of the Mo–Mo pairs at 5.05 Å", "energy_meV_per_magnetic_atom": 7.1}, {"order": "Mo opposed to V (spins opposed in all of the Mo–V pairs at 3.16 Å, all at 3.21 Å and none of the Mo–Mo pairs at 5.05 Å)", "energy_meV_per_magnetic_atom": 8.9}]}, "structure": {"cell": {"a": 10.838, "b": 8.887, "c": 5.553, "beta": 112.55}, "sites": [["Ga", "8f", 0.2086, 0.0864, 0.1925], ["V", "4e", 0, 0.4018, 0.25], ["Mo", "4e", 0, 0.7623, 0.25], ["O", "8f", 0.1074, 0.2574, 0.1627], ["O", "8f", 0.1066, 0.4184, 0.6642], ["O", "8f", 0.1497, 0.0679, 0.8332]], "relaxed_in": "r²SCAN+U (U = 1 eV on V and 2.7 eV on Mo)", "starting_structure": "a calculated one from the Alexandria database"}, "ground_state": {"method": "r²SCAN+U", "program": "dft", "energy_above_hull_meV_per_atom": 92}, "notes_on_the_results": {"notes": ["The lowest orders lie so close that the rougher and the final runs rank them differently, so the kind of order isn't decided.", "By their coarse meshes of k-points, the list's energies can be several meV off.", "Spins are opposed in half of the Mo–V pairs at 3.14 Å and in all at 3.20 Å. The spins form alternating (111) layers, 1.1 to 1.3 Å apart.", "This is the lowest state found from 24 collinear starts. The list's distances and energies, per V or Mo atom, are from rougher runs with fewer k-points, on the structure relaxed from parallel spins. With the two compared states relaxed and with the full k-points, this state lies 1.1 meV per V or Mo atom below parallel spins. The list leaves out further states, from +0.1 up.", "In its magnetic order, a distortion strains the crystal by up to 0.4% and shifts atoms by up to 0.03 Å, which is averaged out in the structure that is given.", "The electrons with a U may settle in several states, and this is the lowest that a search found in this cell."]}}